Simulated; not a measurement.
{"formula": "Fe2MnGa", "space_group": "Fm-3m", "property": "relaxed structure and ground state", "method": {"name": "BEEF-vdW", "program": "VASP 6.6.1", "in_general": "The crystal is relaxed with density functional theory in VASP, a plane-wave PAW code, using BEEF-vdW, a nonlocal van der Waals functional that was trained on molecules, solids and surfaces, with spin. DFT starts from a learned potential's guess (PET-MAD or PET-OMat) where that lies near the starting structure, and from the starting structure too where the guess goes far. A few collinear magnetic orders are tried wherever a moment survives, and the relaxation keeps the starting symmetry unless such an order lowers it. All this is at 0 K, for perfectly ordered crystals, without zero-point energy, spin–orbit coupling or a Hubbard U. VASP gives the energies, forces and stresses, and our own optimiser moves the atoms and the cell, with the stress corrected for the finite cutoff."}, "structure": {"cell": {"a": 5.825}, "sites": [["Fe", "8c", 0.25, 0.25, 0.25], ["Mn", "4a", 0, 0, 0], ["Ga", "4b", 0.5, 0.5, 0.5]], "relaxed_in": "BEEF-vdW", "starting_structure": "a calculated one from the Materials Project", "before_relaxation": {"space_group": "Fm-3m", "cell": {"a": 5.693}, "sites": [["Fe", "8c", 0.25, 0.25, 0.25], ["Mn", "4a", 0, 0, 0], ["Ga", "4b", 0.5, 0.5, 0.5]]}}, "values": {"volume_Å3_per_atom": 12.35, "density_g_per_cm3": 7.94, "formation_energy_eV_per_atom": -0.041, "band_gap_eV": 0.0, "magnetic_order": "antiferromagnetic", "net_spin_moment_μB_per_formula_unit": 0.0, "largest_atomic_spin_moment_μB": 2.5}, "notes_on_the_results": {"notes": ["Relaxed Fe₂MnGa: space group Fm-3m, 4 atoms in the primitive cell, 12.35 Å³ per atom, 7.94 g/cm³", "Neighbours: Fe has 4 Ga at 2.52 Å, 4 Mn at 2.52 Å and 6 Fe at 2.91 Å. Mn has 8 Fe at 2.52 Å and 6 Ga at 2.91 Å. Ga has 8 Fe at 2.52 Å and 6 Mn at 2.91 Å.", "Formation energy: −0.041 eV per atom, from ferromagnetic bcc Fe (space group Im-3m), α-Mn (space group I-43m, taken as ferrimagnetic, unlike the real metal) and α-Ga (space group Cmce).", "Magnetism: antiferromagnetic, with no net moment. Spins are opposed in half of the Fe–Mn pairs at 2.52 Å and in 1/3 of the Fe–Fe pairs at 2.91 Å. The spins form (100) layers 1.5 Å apart, two up and two down. The moments within atomic spheres, whose radii are about 0.4 of each atom's shortest bond and so grow with it, are Fe ±2.10, Mn ±2.50 μB.", "This is the lowest state found from 14 collinear starts. On the structure relaxed from parallel spins, rougher runs with fewer k-points give the states these energies in meV per Fe or Mn atom, by the share of pairs that are opposed: this order (half of Fe–Mn at 2.52 Å and 1/3 of Fe–Fe at 2.91 Å), −75; half of Fe–Mn at 2.52 Å and all of Fe–Fe at 2.91 Å (0.9 to 1.5 μB on Fe), −34; parallel on Mn with Fe opposed (0.4 μB on Fe), −26; parallel, 0. With each relaxed and with the full k-points, this state lies 27 meV per Fe or Mn atom below the state whose large Mn spins are parallel. The list leaves out further states, from −22 up.", "This order strains the crystal by up to 0.6% and shifts atoms by up to 0.02 Å, which is averaged out in the structure above.", "Band gap (BEEF-vdW): none, so it is a metal. The density of states at the Fermi level, averaged over about 0.1 eV, is 0.91 per eV per atom."]}, "run_times": {"this_calculation": ["The learned potential PET-OMat, first guess at the structure, which DFT may not use (4 atoms): 9 s on 4 vCPUs (AMD EPYC).", "VASP, BEEF-vdW single point, 18 runs: from 19 s (4 atoms, 8×8×8 k-mesh, light settings) to 4.7 min (8 atoms, 256 k-points, spin-polarised, light settings) on 16 vCPUs, summing to 32 min.", "The learned potential PET-OMat, finite-difference Hessian to precondition DFT's relaxation, 9 runs: from 7 s (4 atoms) to 10 s (8 atoms) on 4 vCPUs (Intel Xeon), summing to 74 s.", "VASP, BEEF-vdW relaxation, 9 runs (spin-polarised): from 2.1 min (4 atoms, 432 k-points, 3 steps) to 57 min (8 atoms, 245 k-points, 8 steps) on 16 vCPUs, summing to 92 min.", "VASP, BEEF-vdW single point with band energies (8 atoms, 490 k-points, bands at 138 k-points, spin-polarised): 9.5 min on 16 vCPUs (AMD EPYC).", "Together these used 36 vCPU-hours."]}}